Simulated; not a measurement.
{"material": "amorphous Ge₂₂S₇₈", "family": "infrared chalcogenide glasses", "design": {"base": "S", "second": "Ge", "second_percent": 22, "third": null, "third_percent": 0, "fourth": null, "fourth_percent": 0}, "nominal_atomic_percent": {"Ge": 22.0, "S": 78.0}, "method": "A learned potential (a NEP) cooled 6 melts of about 100 atoms (starting temperature 1200 K) at 0.7 K/ps, under 0.3 GPa, and another, PET-MAD, annealed them. r²SCAN+rVV10 then relaxed each glass's atoms and volume at 0 K. The melts were cooled under a load, which was chosen to bring six trial glasses near their measured densities. So fast a quench leaves more disorder than a real glass has, and the composition may really crystallise or unmix. VASP then calculated the cells in r²SCAN+rVV10 at one k-point, without spin. A cell counts as relaxed if no force is over 0.15 eV/Å. A learned potential proposes how the ions follow a strain or a field, and directions in which it slides are pinned. That can leave one cell's modulus a fifth too high. The moduli are Voigt's averages, an upper bound. Neighbours are counted within 0.4 Å of the sum of their covalent radii but not across four-membered rings, and their means are over the atoms. The mean bond length averages each kind of bond's median. The formation energy is from the elements' crystals and molecules, whose runs had their own cutoff and k-meshes, with no correction. The electrons' responses are plain r²SCAN's. The spectrum is of independent electrons on a finer mesh, with the empty bands raised by HSE06's shift. Tauc's line is fitted where α is 100,000 to 400,000 per cm. The index is at 1550 nm, from that spectrum alone. The index leaves out the defects' absorption, below the Tauc gap or under 0.25 eV in r²SCAN. A nearly gapless cell's index can be a fifth from the others'.", "check_against_measurements": {"summary": "Against measurements on chalcogenide films and glasses, this method's mean error, and its root-mean-square error in a change, were: density 3% low and 4% (32 cases, and 1 with no value); Young's modulus 14% low and 20% (32 cases); index 7% high and 11% (18 cases); dielectric constant κ 4% high and 24% (8 cases, and 2 with no value); Tauc gap 22% low and 29% (27 cases). Over amorphous materials of all sorts, they were 1% high and 2% for 50 bond lengths, and 1% high and 13% for 53 coordination numbers. Between like materials the Tauc gap did no better than predicting no change. There were too few cases to judge dielectric constant κ. No formation energy or thermal conductivity was compared.", "properties": {"density": {"bar": "met", "least_change_taken_as_resolved": "10%"}, "Young's modulus": {"bar": "missed, with an error in a change of 20%, against a bar of 13% and 44% for predicting no change", "least_change_taken_as_resolved": "22%"}, "refractive index": {"bar": "missed, with an error in a change of 11%, against a bar of 3.5% and 22% for predicting no change", "least_change_taken_as_resolved": "13%"}, "mean bond length": {"bar": "missed, with an error in a change of 2.7% among films, against a bar of 2% and 22% for predicting no change", "least_change_taken_as_resolved": "4%"}, "mean coordination number": {"bar": "missed, with an error in a change of 13% (15% among films), against a bar of 10% and 69% for predicting no change", "least_change_taken_as_resolved": "17%"}}, "failed": {"Tauc gap, between like materials": "an error in a change of 29%, against a bar of 9% and 24% for predicting no change"}}, "remarks": ["Tauc's line is fitted to the cells' mean r²SCAN spectrum of independent electrons, raised by that much, where α is 100,000 to 400,000 cm⁻¹."], "density_g_per_cm3": {"mean": 2.386, "standard_error": 0.036, "cells": 6}, "youngs_modulus_gpa": {"mean": 10.276, "standard_error": 1.019, "cells": 5}, "refractive_index": {"mean": 2.012, "standard_error": 0.021, "cells": 4}, "static_dielectric_constant": {"mean": 5.263, "standard_error": 0.149, "cells": 4}, "tauc_gap_ev": {"mean": 2.547, "standard_error": 0.063, "cells": 4}, "mean_coordination": {"mean": 2.44, "standard_error": 0.0, "cells": 6}, "mean_bond_length_angstrom": {"mean": 2.188, "standard_error": 0.0, "cells": 6}, "formation_energy_ev_per_atom": {"mean": -0.164, "standard_error": 0.003, "cells": 6}, "reuss_lower_bound_on_youngs_modulus_gpa": 7.305, "neighbours": {"Ge": {"S": {"number": 4.0, "median_distance_angstrom": 2.239}}, "S": {"Ge": {"number": 1.128, "median_distance_angstrom": 2.239}, "S": {"number": 0.872, "median_distance_angstrom": 2.053}}}, "spectrum": {"note": "Near and below the gap it includes the defect states that so fast a quench leaves.", "photon_energy_ev": [1.5, 2.0, 2.5, 3.0, 3.5, 4.0, 4.5, 5.0, 5.5], "epsilon_2": [0.0, 0.0, 0.0, 0.127, 1.045, 2.529, 3.363, 3.701, 3.639]}, "notes_on_the_results": {"remarks": ["Cell 3 gave no elastic constants. They came out unstable, which this method's noise can cause.", "HSE06's highest filled and lowest empty levels at Γ, which may be a defect's, lie 2.80, 2.85, 2.94, 3.02 eV apart in the cells. It puts the six levels on each side of the gap 0.77 eV further apart, on average, than r²SCAN does.", "The cells' own indices are 2.064, 2.007, 1.963, 2.011, and those cells' mean density is 2.375 g/cm³."]}, "run_times": ["melt and quench on a learned NEP in LAMMPS, and an anneal on PET-MAD-S 1.6, 6 runs (100 atoms): 896 to 1,545 s each on 4 vCPUs (AMD EPYC).", "r²SCAN+rVV10 relaxation in VASP, 6 runs (100 atoms): 343 to 1,668 s each on 16 vCPUs (AMD EPYC, Intel Xeon).", "r²SCAN response to a field in VASP, 4 runs (100 atoms): 1,206 to 2,224 s each on 16 vCPUs (AMD EPYC, Intel Xeon).", "r²SCAN+rVV10 force constants in VASP, 4 runs (100 atoms): 509 to 983 s each on 16 vCPUs (AMD EPYC).", "r²SCAN+rVV10 elastic constants in VASP, 5 runs (100 atoms): 798 to 992 s each on 16 vCPUs (AMD EPYC).", "HSE06 levels in VASP, 4 runs (100 atoms): 130 to 218 s each on 16 vCPUs (AMD EPYC, Intel Xeon).", "r²SCAN optical spectrum in VASP, 4 runs (100 atoms): 420 to 630 s each on 16 vCPUs (AMD EPYC, Intel Xeon).", "r²SCAN+rVV10 elastic constants in VASP, with no result: 1,996 s on 16 vCPUs (AMD EPYC)."]}